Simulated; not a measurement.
{"formula": "Cu2SnSeS2", "space_group": "Cmc2_1", "property": "electronic permittivity and Born charges", "method": {"name": "HSE06 perturbation theory, with the ions held, on the structure from r²SCAN", "program": "dft", "known_error": "In our tests of HSE06 on 19 crystals without moments, the electronic permittivity was typically 2% from the measured one, and at worst 35% too low."}, "notes": ["HSE06, or a U, can also open a gap in a crystal that is really a metal, and an insulator's response then doesn't apply to it.", "The structure's stability wasn't tested in HSE06.", "The remaining notes are on the crystal's structure and ground state.", "The ground state's two gaps alone don't show whether spin–orbit coupling has inverted the bands.", "r²SCAN puts Cu's and Ag's filled d levels too high, so such a compound's gap is typically 0.6 to 1.1 eV too narrow, and can close."], "caution": "Some of these results are doubtful; see the notes after them.", "structure": {"cell": {"a": 11.633, "b": 6.73, "c": 6.45}, "sites": [["Cu", "8b", 0.1802, 0.1549, 0], ["Sn", "4a", 0, 0.3101, 0.4665], ["Se", "4a", 0, 0.3096, 0.8744], ["S", "8b", 0.1775, 0.1559, 0.3555]], "relaxed_in": "r²SCAN", "starting_structure": "a calculated one from the Alexandria database"}, "values": {"electronic_permittivity": null, "refractive_index": null, "principal_refractive_indices": null, "birefringence": null, "reflectance_below_the_gap": null, "electronic_polarisability_Å3_per_formula_unit": null, "electronic_permittivity_tensor": null, "born_charges_e": null}, "ground_state": {"method": "r²SCAN", "program": "dft", "energy_above_hull_meV_per_atom": 31, "magnetic_order": "none"}, "notes_on_the_results": {"notes": ["The numbers that follow are only as calculated, and are too unsure to count as results. The response to a field didn't converge with the k-points of our usual mesh, and no finer one was run. The DFT code puts the error of ε∞ at 7.1.", "Electronic permittivity ε∞, with the ions held: 9.23 along a, 10.77 along b and 11.00 along c, with a mean of 10.33. Well below the gap and above the vibrations, the mean gives a refractive index of 3.215, and the birefringence is 0.279.", "Born charges in e, as means over directions: Cu +0.85, Sn +3.14 (principal values +2.82, +3.02 and +3.58), Se −1.65 (principal values −3.03, −1.13 and −0.79), S −1.60 (principal values −1.95, −1.46 and −1.39).", "The crystal has no gap in r²SCAN, and a separate run found one of 0.60 eV in HSE06. Band gap in HSE06, with spin–orbit coupling: 0.60 eV, against 0.60 eV without it.", "Where the gap without exact exchange is narrow or closed, as it is here, HSE06's electronic permittivity can be far off."]}, "run_times": {"this_property": ["HSE06 single point (12 atoms, 36 k-points): 69 s on 16 vCPUs (Intel Xeon).", "HSE06 DFPT permittivity and Born charges with their ground state (12 atoms, 36 k-points, 96-point k-mesh for the field's response in a reduced basis, 3×3×3 k-mesh for the exact exchange in that response): 96 min on 32 vCPUs (Intel Xeon).", "Together these used 52 vCPU-hours."]}}